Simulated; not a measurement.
{"material": "amorphous SiO₂/largely crystalline HfO₂ with an oxide layer of 75% Zr and 25% Nd", "family": "dipole layers between amorphous silica and largely crystalline hafnia", "design": {"dopant": "Zr", "codopant": "Nd", "share": 25}, "added_cations_1e14_per_cm2": {"Nd": 1.81, "Zr": 5.44}, "method": "Learned potentials made this structure. NEP89 quenched the two films, and PET-MAD relaxed them, and then, with every mass set to 25 u, melted the middle of the stack at 5000 K, held it at 3200 K for 4.5 ps, cooled it to 1400 K in 9 ps and then to 100 K, and relaxed it. r²SCAN in our DFT code at 500 eV (PAW, Γ point, dipole correction) then relaxed it for up to 12 steps, towards 0.12 eV/Å. Atoms tagged 0 stayed where the potentials put them, and those tagged 2 moved as one body. The undoped stacks' and crystalline oxides' values were calculated beforehand in our DFT code, with the same PAW files. A threshold shift is the vacuum step of a blank, which is the same stack with a layer of HfO₂, less this stack's. The learned potential is poor for open 4f shells, so it melted La in place of Nd, and only the DFT relaxation tells the two apart. There Nd is trivalent, with its 4f electrons held in the core, so their levels are left out of the gap.", "check_against_measurements": "This method missed its check: for six elements, differences between mean shifts were 0.32 V off, where 0.25 was allowed and predicting no change gives 0.44. That supports a large change's direction, and not its size. The other quantities are unchecked. No measured shift was compared for Nd. No measured shift was compared for Zr.", "limits": "There is no silicon channel, gate metal or fixed charge, and the layer was put at the interface by hand. The potentials have no explicit long-range electrostatics. PET-MAD's energies favour large dipoles more than r²SCAN's do, so it probably exaggerates differences between layers. The slab's free faces can set its gap. The melt's height is fixed by an assumed volume for each oxide, which the added thickness mostly repeats.", "note": "This is one small glass. Its step scatters from glass to glass by 0.6 to 1.2 V, depending on the layer, so only the mean of many is a prediction. A state's shares are as our DFT code divides it among the atoms, and another division would give other shares.", "caution": "Some of these results are doubtful; see the notes after them.", "zero_of_the_shifts": "The blank only adds HfO₂ to HfO₂, which should shift nothing, yet its vacuum step lies 0.26 ± 0.05 V from that of the stack with no layer, for an unknown cause. So the zero of these shifts is unsure by about that much, and those from the blank were mostly more negative than the measured ones. This layer's mean shift is negative from the blank and positive from the stack with no layer, so the calculation doesn't show which way it moves a threshold.", "threshold_shift_of_all_cells_V": {"mean": -0.208, "standard_error": 0.073, "cells": 128, "mean_from_the_stack_with_no_layer": 0.056}, "r2SCAN": {"vacuum_step_hafnia_less_silica_eV": -1.536, "slab_gap_eV": 3.674, "highest_filled_state_shares": {"Si": 0.01, "O": 0.95, "Hf": 0.01, "Zr": 0.02, "Nd": 0.01}, "lowest_empty_state_shares": {"Si": 0.0, "O": 0.42, "Hf": 0.58, "Zr": 0.0, "Nd": 0.0}, "threshold_shift_V": 0.375, "largest_force_left_eV_per_angstrom": 0.119, "dopants": {"Nd": {"effective_coordination_number": 6.02, "oxygen_bond_angstrom": 2.421, "share_of_its_oxygens_on_Si": 0.17, "share_of_its_oxygens_on_Hf": 0.75}, "Zr": {"effective_coordination_number": 5.01, "oxygen_bond_angstrom": 2.072, "share_of_its_oxygens_on_Si": 0.52, "share_of_its_oxygens_on_Hf": 0.45}}, "Si_O_Si_bridges": 39, "oxygens_on_one_Si": 18, "O_O_bonds": 0}, "structure_from_the_learned_potentials": {"cell_angstrom": [10.5, 10.5, 30.0], "elements": "Si Si O O Si O Si O Si Si O O O O O O Si O O Si O O Si O O O O O Si O O O O Si O O Si Si O O Si O Si Si O O Si Si O O O O O O Si O O O O O O O Si O O Si O Si Si O O Si O O O O O O Hf O Hf O O O Hf O O O O O O O Hf O O Hf O O O Hf O Hf Hf Hf Hf O Hf O Hf Hf O Hf O O O O O Hf O O Hf Hf O O Hf Hf O O O O O O O O O Hf Hf O O O Hf O Hf Hf Zr O Zr Zr Zr O O O Zr Zr O O O O O O O Nd Nd O O O O", "tags": "01010000111000011101111001001111111001100001110001010110001110011110111022211112211121111122122211112122122121122121211221212111121112221121111211111111111111111111111", "positions_angstrom": [[4.026, 0.804, 6.43], [4.374, 1.645, 15.489], [7.85, 9.579, 5.584], [7.419, 6.864, 10.397], [6.425, 9.243, 6.341], [7.815, 1.216, 8.798], [9.622, 6.257, 6.259], [5.628, 2.714, 9.077], [4.44, 7.961, 11.153], [2.786, 2.427, 11.096], [2.809, 7.956, 11.108], [0.784, 2.546, 5.739], [5.471, 4.987, 5.79], [0.204, 5.222, 5.559], [9.85, 6.064, 7.878], [5.61, 5.089, 10.017], [7.03, 2.225, 9.819], [9.552, 0.103, 12.291], [6.724, 6.075, 7.851], [6.212, 6.436, 9.385], [10.457, 4.425, 10.019], [3.43, 3.729, 10.351], [9.274, 4.003, 11.043], [9.876, 7.841, 5.912], [8.093, 5.905, 5.75], [2.418, 9.114, 17.687], [2.8, 4.302, 5.678], [1.184, 4.244, 7.752], [5.528, 6.768, 13.67], [6.792, 1.495, 11.246], [1.304, 6.664, 9.33], [1.922, 1.67, 9.896], [2.862, 1.533, 16.055], [4.659, 3.973, 9.369], [8.037, 3.473, 10.138], [3.598, 0.368, 7.963], [8.024, 10.09, 8.707], [1.582, 8.142, 10.037], [5.055, 7.561, 9.674], [4.524, 2.376, 6.274], [1.084, 0.961, 6.042], [5.212, 10.276, 5.957], [9.383, 9.387, 6.154], [9.395, 9.302, 11.395], [5.366, 5.415, 14.546], [3.965, 1.366, 11.355], [1.238, 4.073, 6.14], [2.177, 0.593, 8.752], [4.113, 4.438, 7.931], [3.433, 4.406, 17.958], [6.049, 7.687, 5.943], [1.947, 9.494, 9.236], [2.629, 0.649, 5.561], [8.37, 9.504, 10.162], [6.954, 0.324, 15.57], [6.734, 9.429, 7.944], [9.28, 9.691, 7.759], [1.032, 0.646, 7.63], [5.042, 2.909, 16.271], [1.983, 2.929, 12.37], [0.326, 8.596, 11.001], [10.432, 10.447, 5.46], [4.257, 4.004, 6.373], [7.121, 6.467, 13.221], [8.826, 8.052, 12.309], [8.046, 6.704, 11.871], [9.728, 4.623, 14.726], [0.467, 5.274, 8.772], [2.658, 9.981, 19.013], [8.025, 6.813, 16.141], [5.082, 9.318, 11.729], [6.55, 6.152, 6.257], [5.467, 9.71, 23.728], [7.933, 8.291, 22.385], [2.917, 9.834, 23.841], [1.344, 9.997, 20.018], [3.591, 6.754, 16.317], [0.148, 1.018, 21.81], [4.902, 1.257, 19.805], [10.44, 9.862, 23.884], [9.769, 1.288, 23.531], [7.198, 0.33, 13.953], [0.249, 4.603, 21.786], [7.066, 4.51, 16.674], [9.536, 4.625, 23.398], [0.788, 6.546, 20.175], [9.695, 9.348, 18.204], [5.222, 8.712, 17.722], [2.462, 9.541, 15.031], [0.614, 2.705, 20.034], [3.028, 6.492, 23.768], [7.957, 4.439, 22.214], [5.2, 7.927, 19.522], [0.532, 2.95, 23.677], [8.402, 6.317, 23.859], [6.688, 9.896, 22.158], [8.609, 6.331, 20.719], [3.902, 9.582, 19.952], [5.338, 4.986, 21.695], [4.085, 4.744, 15.986], [5.496, 1.235, 21.922], [7.689, 6.017, 17.998], [4.172, 8.174, 23.279], [1.862, 2.946, 22.152], [7.553, 10.068, 18.588], [2.684, 8.201, 21.865], [1.573, 9.897, 22.234], [8.915, 5.362, 11.873], [4.224, 0.988, 23.532], [10.225, 0.824, 19.588], [5.925, 5.939, 19.006], [9.594, 7.966, 23.436], [0.342, 6.377, 23.74], [3.17, 1.019, 18.698], [2.762, 4.739, 21.924], [0.535, 7.264, 15.949], [5.749, 1.678, 24.539], [2.027, 2.85, 18.47], [6.262, 10.107, 20.205], [8.619, 2.897, 24.24], [6.898, 6.266, 22.341], [10.074, 4.837, 19.811], [8.007, 0.807, 22.81], [5.743, 3.117, 19.406], [4.291, 4.875, 23.433], [4.428, 4.739, 19.818], [5.248, 8.092, 14.524], [6.049, 0.965, 18.188], [2.431, 4.238, 15.204], [3.448, 2.952, 23.602], [0.139, 8.269, 21.828], [1.27, 5.858, 13.129], [8.87, 9.936, 20.39], [5.52, 6.704, 23.715], [2.702, 1.083, 22.01], [1.655, 6.401, 22.17], [1.113, 0.488, 15.833], [5.531, 7.998, 21.612], [5.98, 4.23, 24.219], [3.252, 3.012, 20.178], [9.405, 8.266, 16.487], [8.413, 4.24, 18.812], [9.484, 7.971, 19.985], [6.809, 2.744, 23.3], [7.83, 4.846, 14.748], [5.275, 0.237, 15.79], [4.09, 8.718, 16.075], [1.003, 4.069, 13.763], [5.426, 0.663, 12.437], [7.462, 8.018, 19.02], [9.798, 2.99, 12.178], [4.754, 6.795, 12.258], [7.114, 2.76, 17.803], [8.955, 1.664, 13.527], [9.638, 6.701, 18.296], [7.639, 1.693, 16.112], [7.612, 3.17, 13.781], [0.824, 4.479, 18.272], [7.61, 9.64, 16.486], [8.502, 1.461, 18.783], [0.738, 1.273, 17.768], [1.774, 6.605, 17.868], [1.099, 7.93, 13.8], [3.627, 6.631, 19.688], [4.542, 1.731, 13.905], [10.192, 9.639, 15.236], [0.167, 1.816, 14.643]]}, "structure_after_r2SCAN": {"cell_angstrom": [10.5, 10.5, 30.0], "elements": "Si Si O O Si O Si O Si Si O O O O O O Si O O Si O O Si O O O O O Si O O O O Si O O Si Si O O Si O Si Si O O Si Si O O O O O O Si O O O O O O O Si O O Si O Si Si O O Si O O O O O O Hf O Hf O O O Hf O O O O O O O Hf O O Hf O O O Hf O Hf Hf Hf Hf O Hf O Hf Hf O Hf O O O O O Hf O O Hf Hf O O Hf Hf O O O O O O O O O Hf Hf O O O Hf O Hf Hf Zr O Zr Zr Zr O O O Zr Zr O O O O O O O Nd Nd O O O O", "tags": "01010000111000011101111001001111111001100001110001010110001110011110111022211112211121111122122211112122122121122121211221212111121112221121111211111111111111111111111", "positions_angstrom": [[4.026, 0.804, 6.43], [4.269, 1.085, 15.333], [7.85, 9.579, 5.584], [7.389, 6.832, 10.346], [6.425, 9.243, 6.341], [7.815, 1.216, 8.798], [9.622, 6.257, 6.259], [5.628, 2.714, 9.077], [4.346, 7.802, 11.083], [2.812, 2.324, 11.025], [2.714, 7.893, 11.122], [0.784, 2.546, 5.739], [5.471, 4.987, 5.79], [0.204, 5.222, 5.559], [9.85, 6.064, 7.878], [5.612, 5.052, 10.013], [7.012, 2.202, 9.803], [9.486, -0.01, 12.272], [6.724, 6.075, 7.851], [6.174, 6.398, 9.353], [10.451, 4.407, 10.005], [3.441, 3.687, 10.38], [9.274, 3.906, 10.995], [9.876, 7.841, 5.912], [8.093, 5.905, 5.75], [2.362, 8.196, 17.487], [2.8, 4.302, 5.678], [1.184, 4.244, 7.752], [5.388, 6.356, 13.439], [6.775, 1.378, 11.162], [1.304, 6.656, 9.304], [1.866, 1.71, 9.83], [2.761, 1.063, 15.968], [4.648, 3.95, 9.369], [8.008, 3.454, 10.103], [3.598, 0.368, 7.963], [8.024, 10.09, 8.707], [1.53, 8.131, 10.011], [4.958, 7.476, 9.591], [4.524, 2.376, 6.274], [1.084, 0.961, 6.042], [5.212, 10.276, 5.957], [9.383, 9.387, 6.154], [9.317, 9.195, 11.392], [5.25, 4.927, 14.184], [3.968, 1.218, 11.141], [1.238, 4.073, 6.14], [2.177, 0.593, 8.752], [4.113, 4.438, 7.931], [3.329, 3.703, 17.64], [6.049, 7.687, 5.943], [1.923, 9.503, 9.274], [2.629, 0.649, 5.561], [8.329, 9.428, 10.141], [6.866, -0.248, 15.226], [6.734, 9.429, 7.944], [9.28, 9.691, 7.759], [1.032, 0.646, 7.63], [5.023, 2.276, 16.135], [2.011, 2.661, 12.345], [0.264, 8.496, 11.0], [10.432, 10.447, 5.46], [4.257, 4.004, 6.373], [6.994, 6.226, 13.055], [8.78, 7.904, 12.289], [7.996, 6.574, 11.805], [9.452, 3.8, 14.561], [0.467, 5.274, 8.772], [2.533, 9.135, 18.771], [7.952, 6.208, 15.826], [5.04, 9.1, 11.699], [6.55, 6.152, 6.257], [5.311, 8.887, 23.345], [7.776, 7.468, 22.002], [2.761, 9.01, 23.458], [1.165, 9.161, 19.681], [3.708, 6.119, 16.219], [-0.007, 0.232, 21.432], [4.776, 0.523, 19.448], [10.284, 9.038, 23.501], [9.612, 0.464, 23.148], [7.081, -0.087, 13.628], [0.09, 3.796, 21.415], [6.809, 3.982, 16.36], [9.38, 3.801, 23.016], [0.715, 5.682, 19.75], [9.558, 8.709, 17.853], [5.241, 8.203, 17.486], [2.43, 9.04, 14.812], [0.544, 1.938, 19.665], [2.872, 5.668, 23.386], [7.801, 3.616, 21.832], [5.062, 7.173, 19.184], [0.376, 2.127, 23.295], [8.245, 5.494, 23.476], [6.532, 9.072, 21.775], [8.501, 5.518, 20.22], [3.761, 8.786, 19.742], [5.192, 4.162, 21.34], [4.138, 4.175, 15.738], [5.34, 0.412, 21.54], [7.621, 5.358, 17.714], [4.016, 7.35, 22.897], [1.706, 2.123, 21.769], [7.375, 9.326, 18.206], [2.528, 7.377, 21.482], [1.417, 9.074, 21.852], [8.875, 5.24, 11.858], [4.068, 0.164, 23.149], [10.059, 0.053, 19.203], [5.84, 5.214, 18.717], [9.438, 7.143, 23.053], [0.185, 5.553, 23.357], [3.025, 0.156, 18.391], [2.606, 3.915, 21.542], [0.524, 6.678, 15.583], [5.593, 0.854, 24.157], [1.982, 2.058, 18.037], [6.123, 9.334, 19.835], [8.463, 2.073, 23.857], [6.742, 5.442, 21.959], [10.031, 3.994, 19.407], [7.851, -0.016, 22.427], [5.681, 2.398, 19.112], [4.135, 4.051, 23.051], [4.313, 3.986, 19.451], [5.115, 7.604, 14.381], [5.936, 0.299, 17.84], [2.377, 3.867, 15.082], [3.292, 2.128, 23.22], [-0.004, 7.398, 21.451], [1.052, 5.44, 13.004], [8.734, 9.152, 20.037], [5.364, 5.88, 23.333], [2.546, 0.259, 21.628], [1.499, 5.578, 21.788], [0.998, -0.033, 15.484], [5.392, 7.177, 21.235], [5.824, 3.406, 23.837], [3.202, 2.194, 19.767], [9.383, 7.626, 16.147], [8.348, 3.527, 18.355], [9.387, 7.217, 19.594], [6.653, 1.921, 22.918], [7.624, 4.437, 14.488], [5.18, -0.325, 15.485], [3.987, 8.138, 15.93], [0.897, 3.661, 13.672], [5.39, 0.479, 12.277], [7.376, 7.28, 18.665], [9.75, 2.823, 12.082], [4.583, 6.518, 12.066], [6.978, 2.117, 17.473], [8.799, 1.523, 13.469], [9.609, 6.082, 17.846], [7.605, 1.124, 15.742], [7.235, 2.803, 13.491], [0.719, 3.647, 17.827], [7.53, 9.041, 16.083], [8.35, 0.735, 18.451], [0.604, 0.518, 17.414], [1.684, 5.756, 17.444], [1.055, 7.577, 13.488], [3.506, 5.872, 19.32], [4.332, 1.341, 13.766], [10.167, 9.056, 14.912], [0.15, 1.397, 14.447]]}, "notes_on_the_results": {"known_limit": "Where our DFT code holds a lanthanide's 4f shell in the core, it uses pslibrary's PAW files with an added f projector. That projector was set by agreement with VASP, so a repeat in VASP isn't wholly independent. "}, "run_times": ["melt and quench of 2 cells with the learned potential PET-MAD, 64 runs (167 atoms): 2,151 to 5,577 s each on 4 vCPUs (AMD EPYC, Intel Xeon).", "r²SCAN relaxation in our DFT code, 128 runs (167 atoms): 138 to 775 s each on 16 vCPUs (AMD EPYC, Intel Xeon).", "HSE06 single point in our DFT code, 4 runs (167 atoms): 468 to 963 s each on 16 vCPUs (AMD EPYC, Intel Xeon)."]}